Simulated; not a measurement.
{"formula": "LaYIrZn", "space_group": "F-43m", "property": "Bader charges", "method": {"name": "r²SCAN, with Bader's analysis of the density", "program": "our DFT code", "known_error": "In our tests on over 100 crystals, our DFT code's and VASP's mean charges of an element differed by 0.01 e in the median, and by about 0.3 e at most, in perchlorates, where our DFT code's match a calculation with all the electrons."}, "notes": ["A Bader charge is not an oxidation state: in a salt it's usually smaller, and in an alloy it also counts how the atoms share the space.", "Our own script averages the atoms' charges, and gives any maximum of the density on a bond between two like atoms of a non-metal or metalloid to those atoms.", "Electrons between the atoms, as in an electride, count as an atom's unless the density has a maximum there.", "The values leave out spin–orbit coupling."], "structure": {"cell": {"a": 7.133}, "sites": [["La", "4a", 0, 0, 0], ["Y", "4b", 0.5, 0.5, 0.5], ["Ir", "4c", 0.25, 0.25, 0.25], ["Zn", "4d", 0.75, 0.75, 0.75]], "relaxed_in": "r²SCAN", "starting_structure": "a calculated one from the Alexandria database"}, "values": {"mean_charges_e": {"La": 1.3, "Y": 1.61, "Ir": -2.16, "Zn": -0.75}, "mean_basin_volumes_Å3": {"La": 21.3, "Y": 16.0, "Ir": 31.8, "Zn": 21.6}}, "ground_state": {"method": "r²SCAN", "program": "our DFT code", "energy_above_hull_meV_per_atom": 107, "magnetic_order": "none"}, "run_times": {"this_property": ["Our DFT code, r²SCAN single point with Bader charges (4 atoms, 13×13×13 k-mesh): 12 s on 4 vCPUs (AMD EPYC)."]}}